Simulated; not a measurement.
{"formula": "KRa2Cr2F11", "space_group": "I4/mmm", "property": "effective masses", "method": {"name": "r²SCAN+U without spin–orbit coupling or phonons, as the bare bands' conductivity masses, averaged over each edge's carriers at 300 K", "program": "The DFT code and BoltzTraP2 26.3.1"}, "notes": ["A carrier's mass is the harmonic mean over directions.", "The distance to the next band is the least at one k-point, among the states within 0.1 eV of the edge.", "The moments are held in their order, which a real crystal may have lost at 300 K. Another order, even of nearly the same energy, can halve or double a heavy mass.", "Values are capped at 50 mₑ. A heavier mass is only rough, and the interpolation's noise can make it far too light.", "These masses can depend strongly on the U, and with the same U two codes differed by a quarter in one of our tests. Real carriers in such a crystal may hop as small polarons, which are left out.", "Coordinates of k are in the reciprocal axes of the conventional cell.", "The remaining notes are on the crystal's structure and ground state.", "Nearly all the compounds of Ra from which the hull is built are copies of like elements' compounds, so a missing competing phase is likelier than usual.", "In our tests on five chlorides and bromides, the gap in r²SCAN with a U was up to 1.5 eV too narrow. We have tested no fluoride, whose gap may be several eV too narrow.", "r²SCAN+U can choose the wrong magnetic order, or give one to a crystal that really has none."], "caution": "Some of these results are doubtful; see the notes after them.", "structure": {"cell": {"a": 5.998, "c": 15.449}, "sites": [["K", "2a", 0, 0, 0], ["Ra", "4d", 0, 0.5, 0.25], ["Cr", "4e", 0, 0, 0.3781], ["F", "2b", 0, 0, 0.5], ["F", "4e", 0, 0, 0.254], ["F", "16m", 0.2255, 0.2255, 0.3716]], "relaxed_in": "r²SCAN+U (U = 1 eV on Cr)", "starting_structure": "a guess, made by putting other elements into a structure that a learned potential had relaxed, and scaling its cell"}, "values": {"electron_mass_mₑ": 5.7, "electron_masses_by_direction_mₑ": {"in the ab plane": 8.1, "along c": 3.6}, "electron_density_of_states_mass_mₑ": 4.4, "effective_density_of_conduction_states_at_300_K_per_cm3": 2.3e+20, "conduction_bottom_at": "zone-boundary point k = (0, 0, 1)", "distance_to_the_next_conduction_band_of_its_spin_eV": 0.2, "hole_mass_mₑ": "over 50", "hole_masses_by_direction_mₑ": {"in the ab plane": 37, "along c": "over 50"}, "hole_density_of_states_mass_mₑ": 22, "effective_density_of_valence_states_at_300_K_per_cm3": 2.5e+21, "valence_top_at": "zone-boundary point k = (0.5, 0.5, 0.5)", "distance_to_the_next_valence_band_of_its_spin_eV": 0.01}, "ground_state": {"method": "r²SCAN+U", "program": "dft", "energy_above_hull_meV_per_atom": 19, "magnetic_order": "antiferromagnetic"}, "notes_on_the_results": {"notes": ["Holes, whose edge lies at the zone-boundary point k = (0.5, 0.5, 0.5): 37.4 mₑ in the ab plane and 3200 along c, with a harmonic mean of 56. Their density-of-states mass, with all bands and valleys, is 21.6 mₑ. At the edge's own wavevector, the next band of its spin lies 0.13 eV lower. Among the states within 0.1 eV of the edge, that vertical distance falls to about 0.01 eV.", "HSE06 puts the valence top at zone-boundary point k = (0.5, 0.5, 0), so the holes' masses may differ from these."], "on_the_method": {"known_error": "We have no test on magnets or on bands as narrow as its electrons' and holes', whose masses depend strongly on the functional and the U, and whose real carriers often hop as small polarons."}}, "run_times": {"this_property": ["r²SCAN+U single point with band energies, 4 runs (16 atoms, 147 k-points, spin-polarised): from 84 s (bands at 79 k-points) to 3.2 min (bands at 320 k-points) on 16 vCPUs (Intel Xeon), summing to 9.3 min.", "BoltzTraP2, band interpolation and Boltzmann transport (16 atoms, 10 bands, 66 irreducible k-points): 5 s on 4 vCPUs (Intel Xeon).", "Together these used 2.5 vCPU-hours."]}}